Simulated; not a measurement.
{"formula": "SrRuPF", "space_group": "P4/nmm", "property": "plasma frequency and Fermi velocity", "method": {"name": "r²SCAN", "program": "The DFT code and BoltzTraP2 26.3.1", "known_error": "In our tests on 28 metals, its plasma frequencies missed the measured ones by 13% in the median and were mostly too high, most of all in the magnets Fe and FeSn, at 1.7 and 2.6 times the measured."}, "notes": ["BoltzTraP2 interpolated the bands from 2312 irreducible k-points. The sums over the Fermi surface are at 300 K, without spin–orbit coupling. The plasma frequency is Drude's, unscreened. All electrons are taken to have one mean free path λ, which isn't calculated. Correlations that make electrons heavier are left out."], "caution": "Some of these results are doubtful; see the notes after them.", "values": {"plasma_frequency_eV": 2.58, "rms_fermi_velocity_1e5_m_per_s": 4.47, "resistivity_times_mean_free_path_1e-16_ohm_m2": 38.6, "lowest_plasma_frequency_eV": 0.13, "highest_plasma_frequency_eV": 3.16, "resistivity_times_mean_free_path_along_best_axis_1e-16_ohm_m2": 25.8, "resistivity_times_mean_free_path_along_worst_axis_1e-16_ohm_m2": null}, "structure": {"origin_choice": 2, "cell": {"a": 4.027, "c": 8.62}, "sites": [["Sr", "2c", 0.25, 0.25, 0.3354], ["Ru", "2a", 0.75, 0.25, 0], ["P", "2c", 0.25, 0.25, 0.8648], ["F", "2b", 0.75, 0.25, 0.5]], "relaxed_in": "r²SCAN", "starting_structure": "a calculated one from the Alexandria database"}, "ground_state": {"method": "r²SCAN", "program": "dft", "energy_above_hull_meV_per_atom": 0, "magnetic_order": "none"}, "notes_on_the_results": {"notes": ["The plasma frequency is 3.16 eV in the ab plane and 0.13 along c, with a root mean square of 2.58. On their own k-mesh, these sums have 0.22 states per eV and atom at the Fermi level.", "The resistivity times λ is 25.8 × 10⁻¹⁶ Ω m² in the ab plane and 2700 along c, with a harmonic mean of 38.6. A product of over 999 isn't given as a value, since it is only rough, and the k-mesh's noise can make it far too low.", "A plasma frequency under 0.2 eV may be mostly the k-mesh's noise."]}, "run_times": {"this_property": ["r²SCAN single point with band energies, 2 runs (8 atoms, 294 k-points): 14 s (bands at 65 k-points) and 19 s (bands at 147 k-points) on 4 vCPUs (AMD EPYC).", "r²SCAN single point with band energies, 8 runs (8 atoms, 294 k-points): from 11 s (bands at 360 k-points) to 19 s (bands at 320 k-points) on 16 vCPUs (AMD EPYC), summing to 2.0 min.", "BoltzTraP2, band interpolation and Boltzmann transport, 5 runs (8 atoms, 6 bands): from 3 s (147 irreducible k-points) to 33 s (2,312 irreducible k-points) on 4 vCPUs (Intel Xeon), summing to 54 s.", "Together these used 39 vCPU-minutes."]}}